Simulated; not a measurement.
{"formula": "Na3MnCr3O8", "space_group": "R-3m", "property": "refractive index and optical absorption", "method": {"name": "r²SCAN+U by independent particles, moved to HSE06's gap, without excitons, local fields, phonons or spin–orbit coupling", "program": "dft", "known_error": "We have no test on magnets, and in our tests on 54 other crystals with direct gaps over 1.2 eV, it missed the refractive index measured below the gap by 3% on average."}, "notes": ["In a magnet one shift for all transitions is crude, and those within an ion's own shell, which colour many such crystals, are missing. Its magnetic order, with its orbitals, has less symmetry than the given structure, and so adds to any difference between polarisations. Domains, or warmth, would average that part out.", "The onsets share the error of HSE06's gap. In our tests on 44 magnetic insulators of 3d metals, HSE06 missed the measured gap, mostly an edge of absorption, by 0.7 eV on average, and was usually too wide.", "The remaining notes are on the crystal's structure and ground state.", "A non-collinear magnetic order, of which none was calculated, may be lower.", "In our tests on oxides, the gap in r²SCAN with a U missed measured ones by 0.5 eV on average, and was about as often too wide as too narrow.", "r²SCAN+U can choose the wrong magnetic order, or give one to a crystal that really has none."], "caution": "Some of these results are doubtful; see the notes after them.", "structure": {"cell": {"a": 5.874, "c": 16.153}, "sites": [["Na", "9d", 0.5, 0, 0.5], ["Mn", "3a", 0, 0, 0], ["Cr", "9e", 0.5, 0, 0], ["O", "6c", 0, 0, 0.2677], ["O", "18h", 0.1601, 0.8399, 0.063]], "relaxed_in": "r²SCAN+U (U = 1.7 eV on Mn and 1 eV on Cr)", "starting_structure": "a calculated one, made by putting other elements into a structure from the Materials Project or the Crystallography Open Database and relaxing it with the learned potential PET-OMat"}, "values": {"refractive_index_at_long_wavelengths": 2.03, "electronic_permittivity": 4.12, "refractive_index_at_589_nm": 2.1, "refractive_index_at_589_nm_by_polarisation": {"across c": 2.18, "along c": 1.92}, "birefringence_at_long_wavelengths": 0.231, "birefringence_at_589_nm": 0.27, "abbe_number": 18, "onset_of_direct_absorption_at_1_per_μm_eV": 3.22, "onset_above_band_gap_eV": 0.06, "onset_of_direct_absorption_at_10_per_μm_eV": 3.6, "direct_absorption_at_589_nm_per_μm": 0, "efficiency_of_an_ideal_solar_cell_0.5_μm_thick_by_direct_absorption_percent": 2.6}, "ground_state": {"method": "r²SCAN+U", "program": "dft", "energy_above_hull_meV_per_atom": 0, "magnetic_order": "antiferromagnetic"}, "notes_on_the_results": {"notes": ["Every transition is moved up by 1.33 eV, which makes the least direct gap 3.17 eV, as in HSE06. That is also its band gap, to within 0.02 eV.", "The transition across r²SCAN+U's least direct gap is weak: its Kane energy 2|p|²/m is 0.06 eV, as a mean over polarisations (0.05 across c and 0.08 along c). No transition at that point up to 3.0 eV higher has a mean Kane energy of 1 eV.", "Some polarisation reaches 1 per μm at 3.17 eV, and at 3.73 eV all of them do, a spread of 0.56 eV. By axis, it is first reached at 3.24 eV across c and 3.20 eV along c.", "Up to 10 eV, the mean ε₂, smoothed by 0.1 eV, has peaks of 1.5 at 3.9 eV, 3.1 at 5.8 eV, 6.0 at 6.8 eV and 6.0 at 8.4 eV.", "Sunlight (AM1.5G) offers 1.2 mA/cm² above the band gap of 3.16 eV, of which a film 500 nm thick on a mirror, with no reflection at its front, absorbs 1.0. With only the radiative loss of a perfect absorber with that gap, a film's efficiency would be 2.6%.", "The order of its spins splits polarisations that the given structure makes alike, so the spread of the onsets is unsure, and the birefringence may owe something to that order.", "The remaining notes are on the crystal's structure and ground state.", "In its magnetic order, a distortion shifts atoms by up to 0.02 Å, which is averaged out in the structure that is given."]}, "run_times": {"this_property": ["HSE06 single point with band energies (30 atoms, 24 k-points, bands at 6 k-points, spin-polarised): 96 s on 16 vCPUs (AMD EPYC).", "r²SCAN+U single point with independent-particle optics (30 atoms, 160 k-points, 248 bands, k·p interpolation between the k-points, spin-polarised): 3.0 min on 16 vCPUs (AMD EPYC).", "r²SCAN+U single point with independent-particle optics (30 atoms, 160 k-points, 1 k-point for the optics, 80 empty bands, spin-polarised): 2.1 min on 16 vCPUs (AMD EPYC).", "Together these used 1.8 vCPU-hours."]}}